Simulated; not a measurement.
{"formula": "Ba2ZnWO6", "space_group": "Fm-3m", "property": "an insulator's band gap by Slater's half-occupation idea, a semilocal stand-in for GW", "method": {"name": "the DFT-1/2 method, starting from the crystal as relaxed in r²SCAN", "program": "VASP 6.6.1; Quantum ESPRESSO 7.5 for the free atoms' tabulated potentials", "run_in": "PBEsol-1/2", "in_general": "Ferreira, Marques and Teles's method (2008) adds to PBEsol the change in an atom's potential on losing half an electron, cut off to give the widest gap. It is self-consistent, without spin–orbit coupling. Quantum ESPRESSO's atomic code gives that change in the potential, and VASP the levels. Our own scripts trim the change, add it to the PAW data, choose the shells and radii, and find the band edges.", "caveats": ["Its base functional and its rule for d shells were kept here partly because the alternatives overshot measured gaps further, and this crystal may have been among those compared."]}, "structure": {"cell": {"a": 8.126}, "sites": [["Ba", "8c", 0.25, 0.25, 0.25], ["Zn", "4a", 0, 0, 0], ["W", "4b", 0.5, 0.5, 0.5], ["O", "24e", 0.2627, 0, 0]], "relaxed_in": "r²SCAN", "starting_structure": "a calculated one from the Materials Project"}, "values": {"band_gap_in_PBEsol-1/2_in_eV": 4.71, "excess_of_the_least_direct_gap_over_the_band_gap_in_PBEsol-1/2_in_eV": 0.03}, "notes_on_the_results": {"notes": ["Band gap in PBEsol-1/2, by VASP, on the structure that r²SCAN gave: 4.71 eV, indirect, from Γ to X. The least direct gap is 4.74 eV, at X.", "In plain PBEsol, the valence top's projection on the atoms' orbitals is 94% O p. Zn 3d came to hold a quarter of it once another shell had been corrected. Half an electron was taken from each of O 2p and Zn 3d.", "The radii were scanned on a coarser k-mesh, where plain PBEsol gives a gap of 3.03 eV. With O 2p's potential cut off at 1.20, 1.41 and 1.65 Å, the gap is 4.50, 4.71 and 4.46 eV, against 3.05 without it, so 1.40 Å was taken, at the peak of a curve through those. With Zn 3d's potential cut off at 0.69, 0.81 and 0.95 Å, the gap is 4.69, 4.71 and 4.70 eV, against 4.10 without it, so 0.85 Å was taken, at the peak of a curve through those.", "With the correction, the projection is 100% O p at the valence top, and 79% W d and 16% O p at the conduction bottom.", "Band gap in r²SCAN itself, by our DFT code in the ground state: 3.43 eV, indirect, from a point near k = (0.44, 0.44, 0.05) to X. Here k is in the reciprocal axes of the conventional cell."]}, "run_times": {"this_calculation": ["VASP, PBEsol-1/2 ground state and band-edge search, with the coarser runs that choose the correction (10 atoms, 4×4×4 k-mesh): 3.6 min on 16 vCPUs (Intel Xeon)."]}}